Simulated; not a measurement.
{"formula": "Ca2SbAs2", "space_group": "P4/mbm", "property": "orbital make-up of the electronic states", "method": {"name": "r²SCAN+rVV10, with Löwdin's projections of the states", "program": "our DFT code", "known_error": "In our tests on 61 crystals, our DFT code and VASP agreed within 0.05 eV on a centre and 1 point on a share nine times in ten, but another choice of orbitals often changes a share by 10 to 60% of itself, and typically moves a centre by 0.1 eV, or by 0.3 for an early metal's d and 0.7 for a metal's p."}, "notes": ["Our DFT code projects the states on free atoms' orbitals, made orthogonal by Löwdin's method, and our own script averages over energy, so counts and shares are approximate.", "A shell's centre is the mean energy of the middle 80% of its filled states, over all its element's atoms, and its marks are the means around their 10% and 90% points. Its count includes its share of the bonds, so a formally empty shell has one too.", "Energies are from the Fermi level, and states are counted down to −17 eV. A shell may have gaps between its marks, so its centre is a mean and needn't be a level. Weight in a distant band can pull a mark far out, and the centre too.", "Densities of states are of both spins, and are converged to about 5%, except beside narrow peaks and in dips. Those at the Fermi level are averaged over about 0.1 eV, so beside a steep edge they take in its tail.", "The rest of the states lies in shells that aren't named, such as most elements' outer s, or in no orbital, as between the atoms. Most metals' empty p shells aren't projected on, so their neighbours' counts and shares take in part of that weight.", "The empty d shell of Ca is projected on for the shares, and not for the counts.", "The d shell of Ca is wide enough to take in part of the neighbours' states, so its weight at the Fermi level can be too high.", "These states are calculated without spin–orbit coupling, which would split Sb 5p."], "values": {"filled_shells": {"Sb 5s": {"electrons_per_atom": 1.8, "centre_eV": -8.86, "lower_mark_eV": -11.5, "upper_mark_eV": -3.0}, "Sb 5p": {"electrons_per_atom": 3.3, "centre_eV": -2.91, "lower_mark_eV": null, "upper_mark_eV": -0.9}, "As 4s": {"electrons_per_atom": 1.8, "centre_eV": -10.17, "lower_mark_eV": -11.4, "upper_mark_eV": -6.3}, "As 4p": {"electrons_per_atom": 4.3, "centre_eV": -2.02, "lower_mark_eV": -4.5, "upper_mark_eV": -0.4}}, "states_at_the_fermi_level_per_eV_per_atom": 0.27, "mean_states_per_eV_per_atom_in_ranges_from_the_fermi_level": {"−1.5 to 0 eV": 0.65, "−0.3 to 0 eV": 0.64, "0 to 0.3 eV": 0.19, "0 to 1.5 eV": 0.23}, "shares_at_the_fermi_level_percent": {"As 4p": 54, "Ca 3d": 18, "Sb 5p": 17, "Sb 5s": 7, "As 4s": 1, "the rest": 3}, "states_at_the_fermi_level_per_eV_per_atom_of_its_element": {"Ca 3d": 0.12, "Sb 5s": 0.1, "Sb 5p": 0.23, "As 4s": 0.005, "As 4p": 0.37}}, "structure": {"cell": {"a": 7.816, "c": 4.018}, "sites": [["Ca", "4g", 0.1491, 0.6491, 0], ["Sb", "2b", 0, 0, 0.5], ["As", "4h", 0.3405, 0.8405, 0.5]], "relaxed_in": "r²SCAN+rVV10", "starting_structure": "a calculated one from the Alexandria database"}, "ground_state": {"method": "r²SCAN+rVV10", "program": "our DFT code", "energy_above_hull_meV_per_atom": 104, "magnetic_order": "none"}, "notes_on_the_results": {"notes": ["Part of Sb 5p lies far down, among the s bands, which pull its lower mark down to −7.1 eV, so that isn't given as a value.", "Within 1.5 eV of the Fermi level the density of states, per eV and atom and averaged over about 0.1 eV, is highest (0.87) at −0.25 eV. Within 1.5 eV of the Fermi level it is lowest (0.15) at +0.65 eV."]}, "run_times": {"this_property": ["Our DFT code, r²SCAN+rVV10 single point with density of states, 2 runs (10 atoms, 225 k-points, 1,296-point k-mesh for the density of states): 17 s each on 16 vCPUs (AMD EPYC).", "Of these, the runs added for the analysis of the shells (methods run: r²SCAN+rVV10) used 4.5 vCPU-minutes.", "Of these, the runs added for the analysis of the Fermi level (methods run: r²SCAN+rVV10) used 4.5 vCPU-minutes.", "A calculation may also rest on runs that weren't added for it."]}}